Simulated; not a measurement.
{"formula": "CeMnON", "space_group": "Pmc2_1", "property": "band gap", "method": {"name": "HSE06, without phonons or spin–orbit coupling", "program": "dft", "known_error": "In our tests on 44 magnetic insulators of 3d metals, HSE06 missed the measured gap, mostly an edge of absorption, by 0.7 eV on average, and was usually too wide."}, "notes": ["Whether the gap is direct is judged in the zone of the magnetic cell, which is twice as large as the crystal's primitive cell and folds its bands.", "HSE06 can hold up moments and open a false gap in a compound that is really a metal, as many with one d electron or a mixed valence are.", "The remaining notes are on the crystal's structure and ground state.", "r²SCAN leaves the 4f electron of trivalent Ce at the Fermi level, which can make an insulator a metal. A partly filled 4f shell has several states in r²SCAN, and a calculation can end in one that is up to 0.1 eV per atom above the lowest.", "r²SCAN can choose the wrong magnetic order, or give one to a crystal that really has none."], "structure": {"cell": {"a": 3.551, "b": 5.604, "c": 5.84}, "sites": [["Ce", "2a", 0, 0.2154, 0], ["Mn", "2b", 0.5, 0.2422, 0.4706], ["O", "2a", 0, 0.3908, 0.3864], ["N", "2b", 0.5, 0.0338, 0.7459]], "relaxed_in": "r²SCAN", "starting_structure": "a calculated one from the Open Quantum Materials Database"}, "values": {"band_gap_eV": 1.29, "gap_type": "indirect", "least_direct_gap_eV": 1.4}, "ground_state": {"method": "r²SCAN", "program": "dft", "energy_above_hull_meV_per_atom": 243, "band_gap_eV": 0.06, "magnetic_order": "antiferromagnetic"}, "run_times": {"this_property": ["HSE06 single point with band energies (16 atoms, 36 k-points, bands at 7 k-points, spin-polarised): 21 min on 16 vCPUs (AMD EPYC)."]}}